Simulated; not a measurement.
{"film": "amorphous In–Ga–Zn oxide (In:Ga:Zn = 1:4:1)", "defect": "one H in an oxygen vacancy", "method": "Plane-wave PAW DFT in VASP 6.6.1, with the potentials In_d, Ga_d_GW, Zn, O and H, at 450 eV, in a periodic amorphous cell of about 72 metal atoms, made self-consistent at the one k-point (¼, ¼, ¼). Each run begins with a rough one in PBEsol, which in a charged cell gives a BRMIX warning, as it starts from neutral atoms. Every run is a single point at a structure that r²SCAN relaxed in our DFT code, in a cell that a learned potential had quenched. A defect's structure is a minimum from a search about one site. It needn't be the lowest there, nor its charge the stable one. The cell has one defect for about 100 O, and a uniform background cancels any charge. Its O are matched to the perfect film's by the least movement, which also names any vacant site, and a distance from the defect is from the nearest of that site and its H. r²SCAN and LAK are meta-GGAs, and HSE06 is a screened hybrid. A quadrupole coupling, as NMR sees it, is C_Q = eQV_zz/h, where V_zz is the largest principal value in size of the electric field gradient at the nucleus, with the atoms at rest and no spin. η is that tensor's asymmetry, from 0 to 1, and near 1 the sign of C_Q means little. Q is 2.85783 for ²H, −25.58 for ¹⁷O, 772 for ¹¹⁵In, 107 for ⁷¹Ga and 122 for ⁶⁷Zn, in mb (Pyykkö, Mol. Phys. 116, 1328, 2018), the last good to 8%. The cores are frozen, so their polarisation is left out. The atoms described are any H, any hydroxyl's O, the nearest metal to any H on metal and, where electrons are trapped, the nearby metal or pair of metals whose spheres gain most s electrons in r²SCAN. Beside an H, those must also match the metals that hold the electrons in our DFT code. If that leaves no O or no metal, the most changed one is added, which is that within 4 Å whose 1s level the defect moves most, up or down. In, Ga and Zn count as bonded to O within 2.65, 2.35 and 2.5 Å, and to H within 2.45, 2.2 and 2.25, and H to O within 1.3.", "film's_making": "The film is modelled by 8 cubic, periodic and stoichiometric cells of 174 atoms, with no surface and no hydrogen of their own. A learned potential cooled each from a melt, at 10 K/ps from 1,900 to 700 K, at no pressure. r²SCAN relaxed the cells to zero pressure, though a cube keeps a shear stress of about 1 GPa, and aged them: it put a vacancy (neutral, and +2) or a proton at each O, or a hydride beside each metal atom, relaxed, undid that and relaxed again, and kept any form that was over 0.04 eV lower with no O–O or metal–metal bond. A wider search can still find lower ones. A sputtered or ALD film isn't made so, and its structure may differ.", "known_errors": "Against PySCF's r²SCAN with all electrons in 11 small molecules, the gradients at In, Ga and Zn were on average 10 to 12% too small with the usual potentials, and 2 to 4% with semicore ones, which free the next s and p shells. With either they were about 4% too small at O, and 3% too large at H. In four cells of amorphous InGaZnO₄, semicore potentials raised In's by 10%, Ga's by 9% and Zn's by 4%. No value here is corrected for that. In five defects' cells with the usual potentials, a cutoff of 600 eV or four k-points moved an element's in r²SCAN by under 1% on average. No larger cell was tried, and no second code has repeated a film.", "lab_check": "Against seven measured couplings of Zn, Ga and O in crystalline oxides and hydroxides, r²SCAN's median miss was 20%, which misses our bar of 15%, LAK's 20% and HSE06's 18%. r²SCAN's were 20 to 26% too small at three Ga, 43% at the one Zn, and up to 17% too large at three O. With semicore potentials, which we tried afterwards, its median miss was 18%. We found none at In or H, or in a film.", "series": "Quadrupole couplings: single H atoms in oxygen vacancies in amorphous In–Ga–Zn oxide (In:Ga:Zn = 1:4:1)", "cell": {"name": "cell 8, site 73", "atoms_with_no_defect": "In12 Ga48 Zn12 O102", "side_Å": 12.8, "film's_density_g/cm³": 5.53}, "charge": "−1", "hydrogen_is": "H on metal", "metals_about_the_vacant_site_in_the_perfect_film": "InGa2", "atoms_within_4_Å_of_the_defect_or_described_below,_by_their_numbers_in_this_cell,_xyz_in_Å": "the vacant site: 0.16 -0.03 -0.36; H 173: 0.00 0.00 0.00; Ga 43: -1.55 -0.26 0.16; Ga 32: 1.50 1.04 0.63; In 8: 1.23 -0.59 -2.53; O 115: 0.81 0.68 2.28; O 79: 1.57 1.94 -1.03; O 114: 2.60 -0.46 0.44; O 128: -2.06 0.95 1.50; O 100: -1.94 -2.04 -0.30; O 138: -2.53 0.39 -1.29; Zn 65: 1.99 -2.16 1.38; O 151: 0.32 -3.01 1.28; Ga 35: -1.85 0.41 -3.05; O 78: -1.48 -1.27 2.93; Ga 50: -0.70 -3.46 -0.11; In 4: 0.05 3.27 -1.68; O 80: 2.32 -2.41 -1.89; O 167: -0.90 1.96 -3.16; In 3: -1.04 0.78 3.39; O 97: -1.77 3.20 -0.53; O 131: 2.70 2.38 1.15; Ga 15: -2.85 2.42 0.75; O 156: -0.17 -3.70 -1.87", "about_this_form": ["A wider search in r²SCAN has since found a lower form at this site and charge.", "In r²SCAN this form's highest filled level lies over the conduction edge or within 0.3 eV of it, so in a larger cell the band may take its electrons.", "Its H is bonded as at charge +1, and metals nearby trap the two further electrons. Except in Ga-rich films with no In, such forms nearly always lie over their site's form at +1 in HSE06, even with the Fermi level at the conduction edge."], "nuclei": [{"nucleus": "²H of atom 173", "is": "an H on metal", "neighbours_(and_how_many_O_each_metal_has)": "Ga at 1.58 Å (3 O), Ga at 1.93 Å (4 O); nearest O at 2.52 and 2.67 Å", "C_Q_MHz": {"r²SCAN": 0.09, "LAK": 0.094, "HSE06": 0.093}, "η": {"r²SCAN": 0.09, "LAK": 0.09, "HSE06": 0.09}}, {"nucleus": "¹⁷O of atom 80", "is": "the most changed O within 4 Å", "neighbours_(and_how_many_O_each_metal_has)": "Ga at 1.82 Å (4 O), Ga at 1.93 Å (5 O), In at 2.22 Å (2 O)", "from_the_defect_Å": 3.57, "in_the_perfect_film": "Ga at 1.85 Å (4 O), Ga at 1.97 Å (5 O), In at 2.09 Å (4 O)", "moved_from_there_Å": 0.1, "in_the_perfect_film_in_r²SCAN": {"C_Q_MHz": 5.57, "η": 0.67}, "C_Q_MHz": {"r²SCAN": 5.0, "LAK": 4.61, "HSE06": 5.18}, "η": {"r²SCAN": 0.67, "LAK": 0.68, "HSE06": 0.66}}, {"nucleus": "⁷¹Ga of atom 43", "is": "the nearest metal to an H on metal", "neighbours": "O at 1.86, 1.87 and 1.88 Å; H at 1.58 Å; nearest metal Ga at 3.03 Å", "from_the_defect_Å": 1.58, "in_the_perfect_film": "O at 1.81, 1.86, 1.87 and 1.88 Å; nearest metal Ga at 3.01 Å", "moved_from_there_Å": 0.04, "in_the_perfect_film_in_r²SCAN": {"C_Q_MHz": 16.5, "η": 0.41}, "C_Q_MHz": {"r²SCAN": 21.4, "LAK": 21.4, "HSE06": 21.9}, "η": {"r²SCAN": 0.31, "LAK": 0.31, "HSE06": 0.32}}, {"nucleus": "¹¹⁵In of atom 8", "is": "a metal with a share of the trapped electrons", "neighbours": "O at 2.19 and 2.22 Å; nearest metal Ga at 3.28 Å", "from_the_defect_Å": 2.49, "in_the_perfect_film": "O at 2.04, 2.09, 2.12 and 2.14 Å; nearest metal Ga at 3.08 Å", "moved_from_there_Å": 0.45, "s_electrons_gained_in_r²SCAN": 0.4, "in_the_perfect_film_in_r²SCAN": {"C_Q_MHz": -208, "η": 0.85}, "C_Q_MHz": {"r²SCAN": 325, "LAK": 326, "HSE06": 333}, "η": {"r²SCAN": 0.64, "LAK": 0.68, "HSE06": 0.66}}], "other_atoms_within_4_Å": {"columns": "the atom (and its neighbours), its distance from the defect in Å, C_Q in MHz in the perfect film in r²SCAN, the same here in r²SCAN, LAK and HSE06, and η here in r²SCAN", "rows": ["Ga 32 (4 O and 1 H, was 5 O) 1.93 19.7 -19.1 -19.3 -20.1 0.91", "O 115 (InGa2) 2.52 3.75 4.84 4.46 5.07 0.34", "O 79 (InGa2) 2.52 3.62 4.93 4.70 5.11 0.30", "O 114 (Ga2Zn) 2.60 3.81 5.36 5.03 5.55 0.53", "O 128 (InGa2) 2.72 5.29 5.14 4.76 5.37 0.31", "O 100 (Ga3) 2.83 5.99 5.80 5.51 5.99 0.14", "O 138 (Ga3) 2.86 4.82 5.38 5.12 5.50 0.21", "Zn 65 (4 O) 3.24 -23.9 -25.6 -25.9 -26.8 0.58", "O 151 (InGaZn) 3.29 5.19 -5.11 -4.73 -5.31 0.90", "Ga 35 (4 O) 3.39 20.3 27.2 27.4 28.0 0.56", "O 78 (In2Ga) 3.52 4.84 4.95 4.58 5.20 0.56", "Ga 50 (4 O) 3.53 -18.8 -20.9 -21.1 -22.4 0.41", "In 4 (6 O) 3.55 161 135 133 141 0.32", "O 167 (InGa2) 3.59 5.20 5.31 4.98 5.49 0.33", "In 3 (6 O) 3.63 -121 156 155 164 0.40", "O 97 (InGa2) 3.69 6.36 6.39 5.98 6.58 0.52", "O 131 (Ga3) 3.78 4.89 5.03 4.68 5.22 0.74", "Ga 15 (4 O) 3.81 13.0 12.9 12.8 13.4 0.68", "O 156 (Ga2Zn) 3.99 5.62 5.69 5.44 5.82 0.47"]}, "run_times": ["r²SCAN ground state, with core levels and field gradients, in VASP, 2 runs (174 atoms): 552 to 799 s each on 16 vCPUs (AMD EPYC).", "LAK ground state, with core levels and field gradients, in VASP (174 atoms): 693 s on 16 vCPUs (Intel Xeon).", "HSE06 ground state, with core levels and field gradients, in VASP (174 atoms): 4,502 s on 16 vCPUs (AMD EPYC)."]}